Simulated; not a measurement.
{"formula": "Mg3IrIn", "space_group": "P2_1/m", "property": "electric field gradients and quadrupole couplings", "method": {"name": "r²SCAN", "program": "dft", "known_error": "These runs use's own PAW data, which differ from the ground state's."}, "notes": ["The gradients are for atoms at rest. Vzz is the tensor's principal value of largest size. A coupling is the size of eQVzz/h, for the isotope's tabulated quadrupole moment Q (Stone, IAEA, INDC(NDS)-0833, 2021). A site's number counts its element's sites in the structure's order.", "Spin–orbit coupling is left out, which can move the gradients at and beside Ir and In. In our tests it moved some heavy elements' by next to nothing, and Bi's in Bi₂Se₃ by over half."], "caution": "Some of these results are doubtful; see the notes after them.", "values": {"sites": {"Mg1": {"Vzz_1e21_V_per_m2": 1.96, "asymmetry": 0.34, "isotope": "25Mg", "quadrupole_coupling_size_MHz": 9.44, "highest_NQR_line_MHz": 2.77}, "Mg2": {"Vzz_1e21_V_per_m2": 1.68, "asymmetry": 0.38, "isotope": "25Mg", "quadrupole_coupling_size_MHz": 8.09, "highest_NQR_line_MHz": 2.36}, "Mg3": {"Vzz_1e21_V_per_m2": 1.59, "asymmetry": 0.22, "isotope": "25Mg", "quadrupole_coupling_size_MHz": 7.63, "highest_NQR_line_MHz": 2.27}, "Ir": {"Vzz_1e21_V_per_m2": -6.8, "asymmetry": 0.03, "Vzz_axis": "at 52° to its shortest bond (to Mg)", "isotope": "191Ir", "quadrupole_coupling_size_MHz": 134, "highest_NQR_line_MHz": 67.1}, "In": {"Vzz_1e21_V_per_m2": -8.81, "asymmetry": 0.47, "isotope": "115In", "quadrupole_coupling_size_MHz": 164, "highest_NQR_line_MHz": 26.9}}}, "structure": {"cell": {"a": 5.286, "b": 4.606, "c": 7.891, "beta": 107.11}, "sites": [["Mg", "2e", 0.1299, 0.25, 0.0938], ["Mg", "2e", 0.3472, 0.25, 0.4851], ["Mg", "2e", 0.82, 0.25, 0.3414], ["Ir", "2e", 0.8988, 0.25, 0.7059], ["In", "2e", 0.48, 0.25, 0.8668]], "relaxed_in": "r²SCAN", "starting_structure": "a calculated one from the Alexandria database"}, "ground_state": {"method": "r²SCAN", "program": "dft", "energy_above_hull_meV_per_atom": 37, "magnetic_order": "none"}, "notes_on_the_results": {"notes": ["By Löwdin's projections in the DFT code, Ir's d orbitals hold 8.66 electrons, and dxy + dx²−y² − (dxz + dyz)/2 − dz² is +0.02, with z along the axis of Vzz. These counts move charge from anions to cations, so they compare only between sites with like neighbours, and to about 0.03 electron. A positive imbalance makes Vzz more positive, but uneven p orbitals, which aren't counted, often outweigh it.", "The gradient at Ir is less sure than the known error says.", "At Mg1, Mg2, Mg3 and In, a coarser mesh of k-points may change the gradient by up to a quarter, or by 0.04 × 10²¹ V/m² where it is small."]}, "run_times": {"this_property": ["r²SCAN single point with electric field gradients (10 atoms, 2,106 k-points): 1.9 min on 16 vCPUs (Intel Xeon).", "r²SCAN single point with electric field gradients on a coarser k-mesh as a check (10 atoms, 1,056 k-points): 1.7 min on 4 vCPUs (Intel Xeon).", "r²SCAN single point (10 atoms, 480 k-points): 15 s on 16 vCPUs (AMD EPYC).", "Together these used 41 vCPU-minutes."]}}